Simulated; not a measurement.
{"formula": "RbBaPTe4", "space_group": "P2_1/m", "property": "electric field gradients and quadrupole couplings", "method": {"name": "r²SCAN+rVV10", "program": "dft", "known_error": "In our tests on 74 crystals, 83 quadrupole couplings of various elements lay typically 10% from the measured ones, and within 25% four times in five, though small ones can be far off."}, "notes": ["The gradients are for atoms at rest. Vzz is the tensor's principal value of largest size. A coupling is the size of eQVzz/h, for the isotope's tabulated quadrupole moment Q (Stone, IAEA, INDC(NDS)-0833, 2021). A site's number counts its element's sites in the structure's order.", "Spin–orbit coupling is left out, which can move the gradients at and beside Te. In our tests it moved some heavy elements' by next to nothing, and Bi's in Bi₂Se₃ by over half."], "caution": "The crystal's structure or ground state is in some doubt; see the notes after the results.", "values": {"sites": {"Rb": {"Vzz_1e21_V_per_m2": -2.49, "asymmetry": 0.49, "Vzz_axis": "along b", "isotope": "87Rb", "quadrupole_coupling_size_MHz": 8.04, "highest_NQR_line_MHz": 4.18}, "Ba": {"Vzz_1e21_V_per_m2": -6.5, "asymmetry": 0.04, "isotope": "137Ba", "quadrupole_coupling_size_MHz": 37.1, "highest_NQR_line_MHz": 18.5}, "P": {"Vzz_1e21_V_per_m2": 1.15, "asymmetry": 0.49}, "Te1": {"Vzz_1e21_V_per_m2": 74.4, "asymmetry": 0.09}, "Te2": {"Vzz_1e21_V_per_m2": 79.4, "asymmetry": 0.02}, "Te3": {"Vzz_1e21_V_per_m2": 79.3, "asymmetry": 0.03}}}, "structure": {"cell": {"a": 7.359, "b": 7.619, "c": 10.129, "beta": 108.8}, "sites": [["Rb", "2e", 0.1933, 0.25, 0.4122], ["Ba", "2e", 0.2915, 0.25, 0.9622], ["P", "2e", 0.6833, 0.25, 0.7841], ["Te", "2e", 0.843, 0.25, 0.0396], ["Te", "2e", 0.9103, 0.25, 0.6543], ["Te", "4f", 0.4736, -0.0076, 0.7293]], "relaxed_in": "r²SCAN+rVV10", "starting_structure": "a guess, made by putting other elements into a known structure and scaling its cell"}, "ground_state": {"method": "r²SCAN+rVV10", "program": "dft", "energy_above_hull_meV_per_atom": 70, "magnetic_order": "none"}, "notes_on_the_results": {"notes": ["The remaining notes are on the crystal's structure and ground state.", "In r²SCAN+rVV10, a gap as narrow as this crystal's is often half the real one, or less."]}, "run_times": {"this_property": ["r²SCAN+rVV10 single point with electric field gradients (14 atoms, 72 k-points): 19 s on 16 vCPUs (Intel Xeon)."]}}